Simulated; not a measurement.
{"formula": "CaAgAs", "space_group": "P-62m", "property": "Bader charges", "method": {"name": "r²SCAN, with Bader's analysis of the density", "program": "our DFT code", "known_error": "In our tests on over 100 crystals, our DFT code's and VASP's mean charges of an element differed by 0.01 e in the median, and by about 0.3 e at most, in perchlorates, where our DFT code's match a calculation with all the electrons."}, "notes": ["Sites are numbered by element in the order of the structure's list, and are given only where an element's atoms differ by 0.05 e or more.", "A Bader charge is not an oxidation state: in a salt it's usually smaller, and in an alloy it also counts how the atoms share the space.", "Our own script averages the atoms' charges, and gives any maximum of the density on a bond between two like atoms of a non-metal or metalloid to those atoms.", "Electrons between the atoms, as in an electride, count as an atom's unless the density has a maximum there."], "caution": "The crystal's structure or ground state is in some doubt; see the notes after the results.", "structure": {"cell": {"a": 7.204, "c": 4.28}, "sites": [["Ca", "3f", 0.4129, 0, 0], ["Ag", "3g", 0.7498, 0, 0.5], ["As", "1a", 0, 0, 0], ["As", "2d", "1/3", "2/3", 0.5]], "relaxed_in": "r²SCAN", "starting_structure": "a measured one from the Crystallography Open Database"}, "values": {"mean_charges_e": {"Ca": 1.41, "Ag": -0.14, "As": -1.27}, "charges_of_unlike_sites_e": {"As1": -1.03, "As2": -1.4}, "mean_basin_volumes_Å3": {"Ca": 13.8, "Ag": 21.8, "As": 28.6}}, "ground_state": {"method": "r²SCAN", "program": "our DFT code", "energy_above_hull_meV_per_atom": 0, "magnetic_order": "none"}, "notes_on_the_results": {"notes": ["The remaining notes are on the crystal's structure and ground state.", "The ground state's bands, in r²SCAN, touch or overlap only slightly, and that functional can close a real gap."]}, "run_times": {"this_property": ["Our DFT code, r²SCAN single point with Bader charges (9 atoms, 225 k-points): 11 s on 4 vCPUs (AMD EPYC)."]}}